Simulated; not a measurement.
{"formula": "TaOI2", "space_group": "C2/m", "property": "shifts of the vibrations at Γ with pressure", "method": {"name": "harmonic modes at Γ, from force constants by displacements in r²SCAN+rVV10, in cells with 2% less and more volume, with the shape and atoms relaxed", "program": "The DFT code, with our own scripts for the modes and their slopes", "known_error": "In our tests on 14 insulators without moments, half of 62 measured slopes, all under 10 cm⁻¹ per GPa, were met within 0.4, and nine in ten within 1.1."}, "notes": ["A Grüneisen parameter is −d ln ν/d ln V, and a slope is that times the frequency over the bulk modulus, both at zero pressure and 0 K.", "In our tests, two codes' Grüneisen parameters differed by up to 0.15 for lines above 170 cm⁻¹, and mostly by up to 0.4 for those from 90 to 150, and none under 90 was compared. For a line near 90 cm⁻¹ that pressure softens fast, they were −5.9 and −4.4.", "Polar modes are taken at their transverse frequencies.", "The cell's angles change too, so the axes' changes needn't add up to the volume's.", "The values leave out spin–orbit coupling.", "The remaining notes are on the crystal's structure and ground state.", "The gap of a halide in r²SCAN+rVV10 is typically 25 to 35% too narrow, by our tests."], "values": {"highest_mode_slope_cm-1_per_GPa": 18.9, "highest_mode_gruneisen_parameter": 1.23, "least_gruneisen_parameter_of_modes_from_50_cm-1": -0.6, "modes": [{"frequency_cm-1": 57, "symmetry": "Bg", "allowed_in": "Raman", "gruneisen_parameter": 0.3, "slope_cm-1_per_GPa": 0.7, "kinetic_energy_and_motion": "I 100%"}, {"frequency_cm-1": 61, "symmetry": "Au", "allowed_in": "infrared", "gruneisen_parameter": 0.7, "slope_cm-1_per_GPa": 1.6, "kinetic_energy_and_motion": "I 80%, Ta 20%"}, {"frequency_cm-1": 63, "symmetry": "Bg", "allowed_in": "Raman", "gruneisen_parameter": 0.8, "slope_cm-1_per_GPa": 1.8, "kinetic_energy_and_motion": "Ta 98%"}, {"frequency_cm-1": 67, "symmetry": "Au", "allowed_in": "infrared", "gruneisen_parameter": 0.6, "slope_cm-1_per_GPa": 1.4, "kinetic_energy_and_motion": "I 62%, Ta 38%"}, {"frequency_cm-1": 70, "symmetry": "Bg", "allowed_in": "Raman", "gruneisen_parameter": 0.9, "slope_cm-1_per_GPa": 2.5, "kinetic_energy_and_motion": "I 100%"}, {"frequency_cm-1": 81, "symmetry": "Ag", "allowed_in": "Raman", "gruneisen_parameter": 0.8, "slope_cm-1_per_GPa": 2.5, "kinetic_energy_and_motion": "I 65%, Ta 32%"}, {"frequency_cm-1": 104, "symmetry": "Ag", "allowed_in": "Raman", "gruneisen_parameter": 0.5, "slope_cm-1_per_GPa": 1.8, "kinetic_energy_and_motion": "I 71%, Ta 25%"}, {"frequency_cm-1": 109, "symmetry": "Ag", "allowed_in": "Raman", "gruneisen_parameter": 0.7, "slope_cm-1_per_GPa": 3.0, "kinetic_energy_and_motion": "I 96%"}, {"frequency_cm-1": 118, "symmetry": "Bu", "allowed_in": "infrared", "gruneisen_parameter": 0.8, "slope_cm-1_per_GPa": 3.6, "kinetic_energy_and_motion": "I 95%"}, {"frequency_cm-1": 130, "symmetry": "Bu", "allowed_in": "infrared", "gruneisen_parameter": 0.5, "slope_cm-1_per_GPa": 2.7, "kinetic_energy_and_motion": "Ta 60%, I 40%"}, {"frequency_cm-1": 137, "symmetry": "Ag", "allowed_in": "Raman", "gruneisen_parameter": 0.9, "slope_cm-1_per_GPa": 4.8, "kinetic_energy_and_motion": "I 83%, Ta 16%"}, {"frequency_cm-1": 138, "symmetry": "Bu", "allowed_in": "infrared", "gruneisen_parameter": 0.7, "slope_cm-1_per_GPa": 3.8, "kinetic_energy_and_motion": "I 99%"}, {"frequency_cm-1": 157, "symmetry": "Ag", "allowed_in": "Raman", "gruneisen_parameter": 0.4, "slope_cm-1_per_GPa": 2.3, "kinetic_energy_and_motion": "Ta 67%, I 28%"}, {"frequency_cm-1": 181, "symmetry": "Ag", "allowed_in": "Raman", "gruneisen_parameter": 0.64, "slope_cm-1_per_GPa": 4.4, "kinetic_energy_and_motion": "Ta 53%, I 45%"}, {"frequency_cm-1": 202, "symmetry": "Bu", "allowed_in": "infrared", "gruneisen_parameter": 0.38, "slope_cm-1_per_GPa": 3.0, "kinetic_energy_and_motion": "I 49%, Ta 48%"}, {"frequency_cm-1": 228, "symmetry": "Ag", "allowed_in": "Raman", "gruneisen_parameter": -0.41, "slope_cm-1_per_GPa": -3.6, "kinetic_energy_and_motion": "O 88%"}, {"frequency_cm-1": 229, "symmetry": "Bu", "allowed_in": "infrared", "gruneisen_parameter": -0.48, "slope_cm-1_per_GPa": -4.2, "kinetic_energy_and_motion": "O 95%"}, {"frequency_cm-1": 257, "symmetry": "Bu", "allowed_in": "infrared", "gruneisen_parameter": -0.6, "slope_cm-1_per_GPa": -5.9, "kinetic_energy_and_motion": "O 94%"}, {"frequency_cm-1": 265, "symmetry": "Ag", "allowed_in": "Raman", "gruneisen_parameter": -0.42, "slope_cm-1_per_GPa": -4.3, "kinetic_energy_and_motion": "O 93%"}, {"frequency_cm-1": 399, "symmetry": "Bg", "allowed_in": "Raman", "gruneisen_parameter": 1.24, "slope_cm-1_per_GPa": 19.0, "kinetic_energy_and_motion": "O 98%; stretches Ta–O"}, {"frequency_cm-1": 401, "symmetry": "Au", "allowed_in": "infrared", "gruneisen_parameter": 1.23, "slope_cm-1_per_GPa": 18.9, "kinetic_energy_and_motion": "O 96%; stretches Ta–O"}], "bulk_modulus_GPa": 26, "percent_change_of_axes_for_1_percent_of_volume": {"a": 0.81, "b": 0.06, "c": 0.12}}, "structure": {"cell": {"a": 15.443, "b": 3.864, "c": 7.461, "beta": 105.29}, "sites": [["Ta", "4i", 0.0004, 0, 0.2945], ["O", "4i", 0.5007, 0, 0.2874], ["I", "4i", 0.1263, 0, 0.0679], ["I", "4i", 0.1547, 0, 0.5863]], "relaxed_in": "r²SCAN+rVV10", "starting_structure": "a measured one from the Crystallography Open Database"}, "ground_state": {"method": "r²SCAN+rVV10", "program": "dft", "energy_above_hull_meV_per_atom": 0, "magnetic_order": "none"}, "notes_on_the_results": {"notes": ["A separate calculation of its harmonic spectrum, by frozen waves, found no imaginary mode at its own wavevectors."]}, "run_times": {"this_property": ["r²SCAN+rVV10 relaxation in a fixed cell, 9 runs (8 atoms, 200 k-points): from 8 s (1 step) to 17 s (5 steps) on 16 vCPUs (AMD EPYC), summing to 1.9 min.", "r²SCAN+rVV10 finite-difference Γ-point phonons with their ground state, 4 runs (8 atoms): from 84 s (120 k-points) to 4.7 min (450 k-points) on 16 vCPUs, summing to 11 min.", "Together these used 3.4 vCPU-hours."]}}